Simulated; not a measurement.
{"formula": "Sr2PdAuGa4", "space_group": "Amm2", "property": "plasma frequency and Fermi velocity", "method": {"name": "r²SCAN", "program": "The DFT code and BoltzTraP2 26.3.1", "known_error": "In our tests on 28 metals, its plasma frequencies missed the measured ones by 13% in the median and were mostly too high, most of all in the magnets Fe and FeSn, at 1.7 and 2.6 times the measured."}, "notes": ["BoltzTraP2 interpolated the bands from 505 irreducible k-points. The sums over the Fermi surface are at 300 K, without spin–orbit coupling. The plasma frequency is Drude's, unscreened. All electrons are taken to have one mean free path λ, which isn't calculated. Correlations that make electrons heavier are left out."], "values": {"plasma_frequency_eV": 4.4, "rms_fermi_velocity_1e5_m_per_s": 6.37, "resistivity_times_mean_free_path_1e-16_ohm_m2": 17.2, "lowest_plasma_frequency_eV": 3.69, "highest_plasma_frequency_eV": 5.16, "resistivity_times_mean_free_path_along_best_axis_1e-16_ohm_m2": 13.2, "resistivity_times_mean_free_path_along_worst_axis_1e-16_ohm_m2": 21.5}, "structure": {"cell": {"a": 7.273, "b": 4.273, "c": 11.403}, "sites": [["Sr", "2a", 0, 0, 0], ["Sr", "2b", 0.5, 0, 0.1142], ["Pd", "2a", 0, 0, 0.2749], ["Au", "2b", 0.5, 0, 0.8359], ["Ga", "4c", 0.1851, 0, 0.7187], ["Ga", "4c", 0.3031, 0, 0.393]], "relaxed_in": "r²SCAN", "starting_structure": "a calculated one from the Open Quantum Materials Database"}, "ground_state": {"method": "r²SCAN", "program": "dft", "energy_above_hull_meV_per_atom": 64, "magnetic_order": "none"}, "notes_on_the_results": {"notes": ["The plasma frequency is 5.16 eV along b, 4.21 along a and 3.69 along c, with a root mean square of 4.40. On their own k-mesh, these sums have 0.40 states per eV and atom at the Fermi level.", "The resistivity times λ is 13.2 × 10⁻¹⁶ Ω m² along b, 19.3 along a and 21.5 along c, with a harmonic mean of 17.2."]}, "run_times": {"this_property": ["r²SCAN single point with band energies (8 atoms, 240 k-points, bands at 99 k-points): 23 s on 4 vCPUs (AMD EPYC).", "r²SCAN single point with band energies, 4 runs (8 atoms, 240 k-points): from 12 s (bands at 228 k-points) to 33 s (bands at 505 k-points) on 16 vCPUs, summing to 82 s.", "BoltzTraP2, band interpolation and Boltzmann transport, 3 runs (8 atoms, 6 bands): from 4 s (99 irreducible k-points) to 8 s (505 irreducible k-points) on 4 vCPUs (AMD EPYC), summing to 19 s.", "Together these used 25 vCPU-minutes."]}}